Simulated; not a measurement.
{"formula": "NaLi3MnN3", "space_group": "R-3", "property": "orbital make-up of the electronic states", "method": {"name": "r²SCAN, with Löwdin's projections of the states", "program": "our DFT code", "known_error": "In our tests on 61 crystals, our DFT code and VASP agreed within 0.05 eV on a centre and 1 point on a share nine times in ten, but another choice of orbitals often changes a share by 10 to 60% of itself, and typically moves a centre by 0.1 eV, or by 0.3 for an early metal's d and 0.7 for a metal's p."}, "notes": ["Our DFT code projects the states on free atoms' orbitals, made orthogonal by Löwdin's method, and our own script averages over energy, so counts and shares are approximate.", "A shell's centre is the mean energy of the middle 80% of its filled states, over all its element's atoms, and its marks are the means around their 10% and 90% points. Its count includes its share of the bonds, so a formally empty shell has one too.", "What a shell has below the lowest energy that is counted, as in the 2s bands of N, O and F, is left out, so its count can be short.", "Energies are from the Fermi level, and states are counted down to −12 eV. A shell may have gaps between its marks, so its centre is a mean and needn't be a level. Weight in a distant band can pull a mark far out, and the centre too.", "Densities of states are of both spins, and are converged to about 5%, except beside narrow peaks and in dips. Those at the Fermi level are averaged over about 0.1 eV, so beside a steep edge they take in its tail.", "The rest of the states lies in shells that aren't named, such as most elements' outer s, or in no orbital, as between the atoms. Most metals' empty p shells aren't projected on, so their neighbours' counts and shares take in part of that weight.", "The remaining notes are on the crystal's structure and ground state.", "One of its competing phases is an azide, and r²SCAN makes azides too stable beside N₂. So an azide can seem stable though the real one would release energy by giving off N₂.", "r²SCAN can give a metal moments that are too large, or that the real one lacks, and can choose the wrong order."], "caution": "The crystal's structure or ground state is in some doubt; see the notes after the results.", "values": {"filled_shells": {"Mn 3d": {"electrons_per_atom": 5.2, "centre_eV": -4.28, "lower_mark_eV": -5.3, "upper_mark_eV": -1.6}, "N 2p": {"electrons_per_atom": 4.4, "centre_eV": -3.55, "lower_mark_eV": -5.1, "upper_mark_eV": -1.7}}, "states_at_the_fermi_level_per_eV_per_atom": 0.32, "mean_states_per_eV_per_atom_in_ranges_from_the_fermi_level": {"−1.5 to 0 eV": 0.084, "−0.3 to 0 eV": 0.29, "0 to 0.3 eV": 0.33, "0 to 1.5 eV": 0.28}, "shares_at_the_fermi_level_percent": {"N 2p": 50, "Mn 3d": 43, "the rest": 7}, "states_at_the_fermi_level_per_eV_per_atom_of_its_element": {"Mn 3d": 1.1, "N 2p": 0.42}}, "structure": {"cell": {"a": 5.706, "c": 18.399}, "sites": [["Na", "6c", 0, 0, 0.1618], ["Li", "18f", 0.0219, 0.3982, 0.3751], ["Mn", "6c", 0, 0, 0.4346], ["N", "18f", 0.0103, 0.2886, 0.5913]], "relaxed_in": "r²SCAN", "starting_structure": "a calculated one, made by putting other elements into a structure from the Materials Project or the Crystallography Open Database and relaxing it with the learned potential PET-OMat"}, "ground_state": {"method": "r²SCAN", "program": "our DFT code", "energy_above_hull_meV_per_atom": 35, "magnetic_order": "ferromagnetic"}, "notes_on_the_results": {"notes": ["Within 1.5 eV of the Fermi level the density of states, per eV and atom and averaged over about 0.1 eV, is highest (0.63) at +1.00 eV. It stays above half of that from +0.88 to +1.13 eV. Unaveraged, it is under 0.002, as in a gap or a very light band, from about −1.53 to −0.48 eV.", "The remaining notes are on the crystal's structure and ground state.", "Without a U, r²SCAN may turn an insulating nitride with moments into a metal: in our tests HSE06 opened a gap of over 0.3 eV in 12 of 40 such metals."]}, "run_times": {"this_property": ["Our DFT code, r²SCAN single point with density of states (16 atoms, 8×8×8 k-mesh, 14×14×14 k-mesh for the density of states, spin-polarised): 1.8 min on 16 vCPUs (Intel Xeon)."]}}